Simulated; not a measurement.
{"formula": "Zn2Sn3O8", "space_group": "P6_3mc", "property": "infrared spectrum", "method": {"name": "r²SCAN, from the harmonic vibrations at Γ and the Born charges", "program": "dft", "known_error": "In our tests of r²SCAN on 200 measured infrared and Raman lines of 41 crystals, half of the frequencies were within 1.6% and nine in ten within 7%, soft ones worst, but no intensity was compared with a measurement."}, "notes": ["By symmetry, the optical modes are 13E2, seen in Raman spectra alone; 9A1 + 12E1, seen in both Raman and infrared spectra; and 3A2 + 10B1 + 3B2, seen in neither.", "Only a few kinds of bond are examined in naming a mode's motion, so it may also stretch others.", "The lines are at their harmonic, transverse frequencies. Stability away from Γ wasn't calculated. Intensities are areas, averaged over directions and for a mole of the formula as it's written. A relative one has the largest as 100, and is null where symmetry forbids the line. Brackets give the direction of the field that is absorbed. Only the main shares of the kinetic energy are given.", "The values leave out spin–orbit coupling.", "The remaining notes are on the crystal's structure and ground state.", "The gap of an oxide of Zn, Cd, In or tetravalent Sn in r²SCAN is often half the real one."], "caution": "The crystal's structure or ground state is in some doubt; see the notes after the results.", "structure": {"cell": {"a": 6.249, "c": 9.31}, "sites": [["Zn", "2b", "1/3", "2/3", 0], ["Zn", "2b", "1/3", "2/3", 0.3648], ["Sn", "6c", 0.1641, 0.8359, 0.6609], ["O", "2a", 0, 0, 0.0473], ["O", "2b", "1/3", "2/3", 0.7789], ["O", "6c", 0.1661, 0.8339, 0.267], ["O", "6c", 0.484, 0.516, 0.5357]], "relaxed_in": "r²SCAN", "starting_structure": "a calculated one from the Materials Project"}, "values": {"infrared_active_lines": 21, "strongest_line_cm-1": 443, "its_intensity_km_per_mol": 2534, "total_intensity_km_per_mol": 7855, "highest_polar_longitudinal_frequency_cm-1": 670, "lines": [{"frequency_cm-1": 56, "symmetry": "E2", "relative_intensity": null, "raman_active": true, "kinetic_energy": "Sn 64%, O 18%, Zn 17%"}, {"frequency_cm-1": 110, "symmetry": "B1", "relative_intensity": null, "raman_active": false, "kinetic_energy": "Sn 56%, Zn 30%"}, {"frequency_cm-1": 111, "symmetry": "A2", "relative_intensity": null, "raman_active": false, "kinetic_energy": "Sn 90%"}, {"frequency_cm-1": 112, "symmetry": "E1 (⊥ c)", "relative_intensity": 0, "raman_active": true, "kinetic_energy": "Sn 82%"}, {"frequency_cm-1": 114, "symmetry": "E2", "relative_intensity": null, "raman_active": true, "kinetic_energy": "Sn 72%, Zn 21%"}, {"frequency_cm-1": 116, "symmetry": "B2", "relative_intensity": null, "raman_active": false, "kinetic_energy": "Sn 91%"}, {"frequency_cm-1": 139, "symmetry": "E2", "relative_intensity": null, "raman_active": true, "kinetic_energy": "Zn 64%, O 22%"}, {"frequency_cm-1": 147, "symmetry": "E1 (⊥ c)", "relative_intensity": 0, "raman_active": true, "kinetic_energy": "Zn 66%, O 19%, Sn 15%"}, {"frequency_cm-1": 149, "symmetry": "B1", "relative_intensity": null, "raman_active": false, "kinetic_energy": "Zn 69%, Sn 23%"}, {"frequency_cm-1": 151, "symmetry": "A1 (∥ c)", "relative_intensity": 3, "raman_active": true, "kinetic_energy": "Zn 86%"}, {"frequency_cm-1": 154, "symmetry": "E2", "relative_intensity": null, "raman_active": true, "kinetic_energy": "Zn 49%, Sn 44%"}, {"frequency_cm-1": 156, "symmetry": "E1 (⊥ c)", "relative_intensity": 0, "raman_active": true, "kinetic_energy": "Zn 57%, Sn 31%"}, {"frequency_cm-1": 159, "symmetry": "A1 (∥ c)", "relative_intensity": 13, "raman_active": true, "kinetic_energy": "Zn 81%", "motion": "stretches Zn–O"}, {"frequency_cm-1": 197, "symmetry": "B1", "relative_intensity": null, "raman_active": false, "kinetic_energy": "Zn 95%"}, {"frequency_cm-1": 244, "symmetry": "E2", "relative_intensity": null, "raman_active": true, "kinetic_energy": "O 80%"}, {"frequency_cm-1": 260, "symmetry": "E1 (⊥ c)", "relative_intensity": 12, "raman_active": true, "kinetic_energy": "O 73%, Zn 20%"}, {"frequency_cm-1": 271, "symmetry": "E1 (⊥ c)", "relative_intensity": 0, "raman_active": true, "kinetic_energy": "Sn 71%, Zn 16%"}, {"frequency_cm-1": 283, "symmetry": "E2", "relative_intensity": null, "raman_active": true, "kinetic_energy": "Sn 67%, Zn 24%"}, {"frequency_cm-1": 287, "symmetry": "B1", "relative_intensity": null, "raman_active": false, "kinetic_energy": "O 57%, Sn 41%"}, {"frequency_cm-1": 294, "symmetry": "A1 (∥ c)", "relative_intensity": 3, "raman_active": true, "kinetic_energy": "O 51%, Sn 42%"}, {"frequency_cm-1": 333, "symmetry": "E1 (⊥ c)", "relative_intensity": 48, "raman_active": true, "kinetic_energy": "O 84%", "motion": "stretches Zn–O"}, {"frequency_cm-1": 342, "symmetry": "E2", "relative_intensity": null, "raman_active": true, "kinetic_energy": "O 88%", "motion": "stretches Zn–O"}, {"frequency_cm-1": 357, "symmetry": "A1 (∥ c)", "relative_intensity": 7, "raman_active": true, "kinetic_energy": "Sn 61%, O 35%"}, {"frequency_cm-1": 363, "symmetry": "B1", "relative_intensity": null, "raman_active": false, "kinetic_energy": "Sn 51%, O 47%"}, {"frequency_cm-1": 392, "symmetry": "B2", "relative_intensity": null, "raman_active": false, "kinetic_energy": "O 100%", "motion": "stretches Sn–O"}, {"frequency_cm-1": 397, "symmetry": "E1 (⊥ c)", "relative_intensity": 40, "raman_active": true, "kinetic_energy": "O 96%", "motion": "stretches Sn–O"}, {"frequency_cm-1": 412, "symmetry": "E2", "relative_intensity": null, "raman_active": true, "kinetic_energy": "O 97%", "motion": "stretches Sn–O"}, {"frequency_cm-1": 413, "symmetry": "A2", "relative_intensity": null, "raman_active": false, "kinetic_energy": "O 100%", "motion": "stretches Sn–O"}, {"frequency_cm-1": 427, "symmetry": "A1 (∥ c)", "relative_intensity": 26, "raman_active": true, "kinetic_energy": "O 91%", "motion": "stretches Sn–O and Zn–O"}, {"frequency_cm-1": 443, "symmetry": "E1 (⊥ c)", "relative_intensity": 100, "raman_active": true, "kinetic_energy": "O 89%", "motion": "stretches Sn–O"}, {"frequency_cm-1": 454, "symmetry": "B1", "relative_intensity": null, "raman_active": false, "kinetic_energy": "O 92%", "motion": "stretches Zn–O"}, {"frequency_cm-1": 457, "symmetry": "E2", "relative_intensity": null, "raman_active": true, "kinetic_energy": "O 92%", "motion": "stretches Sn–O"}, {"frequency_cm-1": 469, "symmetry": "A1 (∥ c)", "relative_intensity": 0, "raman_active": true, "kinetic_energy": "O 100%", "motion": "stretches Zn–O"}, {"frequency_cm-1": 470, "symmetry": "E2", "relative_intensity": null, "raman_active": true, "kinetic_energy": "O 94%", "motion": "stretches Sn–O"}, {"frequency_cm-1": 490, "symmetry": "E1 (⊥ c)", "relative_intensity": 12, "raman_active": true, "kinetic_energy": "O 96%", "motion": "stretches Sn–O"}, {"frequency_cm-1": 511, "symmetry": "A2", "relative_intensity": null, "raman_active": false, "kinetic_energy": "O 90%", "motion": "stretches Sn–O"}, {"frequency_cm-1": 512, "symmetry": "A1 (∥ c)", "relative_intensity": 14, "raman_active": true, "kinetic_energy": "O 83%, Sn 17%", "motion": "stretches Sn–O"}, {"frequency_cm-1": 521, "symmetry": "B1", "relative_intensity": null, "raman_active": false, "kinetic_energy": "O 97%", "motion": "stretches Zn–O and Sn–O"}, {"frequency_cm-1": 521, "symmetry": "B2", "relative_intensity": null, "raman_active": false, "kinetic_energy": "O 91%", "motion": "stretches Sn–O"}, {"frequency_cm-1": 537, "symmetry": "E2", "relative_intensity": null, "raman_active": true, "kinetic_energy": "O 92%", "motion": "stretches Sn–O"}, {"frequency_cm-1": 540, "symmetry": "E1 (⊥ c)", "relative_intensity": 2, "raman_active": true, "kinetic_energy": "O 96%", "motion": "stretches Sn–O"}, {"frequency_cm-1": 561, "symmetry": "E2", "relative_intensity": null, "raman_active": true, "kinetic_energy": "O 96%", "motion": "stretches Sn–O"}, {"frequency_cm-1": 564, "symmetry": "E1 (⊥ c)", "relative_intensity": 20, "raman_active": true, "kinetic_energy": "O 94%", "motion": "stretches Sn–O"}, {"frequency_cm-1": 564, "symmetry": "B1", "relative_intensity": null, "raman_active": false, "kinetic_energy": "O 93%", "motion": "stretches Sn–O and Zn–O"}, {"frequency_cm-1": 613, "symmetry": "B1", "relative_intensity": null, "raman_active": false, "kinetic_energy": "O 96%", "motion": "stretches Sn–O and Zn–O"}, {"frequency_cm-1": 615, "symmetry": "E1 (⊥ c)", "relative_intensity": 0, "raman_active": true, "kinetic_energy": "O 99%", "motion": "stretches Sn–O"}, {"frequency_cm-1": 619, "symmetry": "E2", "relative_intensity": null, "raman_active": true, "kinetic_energy": "O 98%", "motion": "stretches Sn–O"}, {"frequency_cm-1": 623, "symmetry": "A1 (∥ c)", "relative_intensity": 1, "raman_active": true, "kinetic_energy": "O 99%", "motion": "stretches Zn–O and Sn–O"}, {"frequency_cm-1": 644, "symmetry": "A1 (∥ c)", "relative_intensity": 6, "raman_active": true, "kinetic_energy": "O 99%", "motion": "stretches Sn–O and Zn–O"}, {"frequency_cm-1": 671, "symmetry": "B1", "relative_intensity": null, "raman_active": false, "kinetic_energy": "O 93%", "motion": "stretches Sn–O and Zn–O"}]}, "ground_state": {"method": "r²SCAN", "program": "dft", "energy_above_hull_meV_per_atom": 84, "magnetic_order": "none"}, "notes_on_the_results": {"notes": ["The Born charges, as means over directions and each element's atoms, are 2.41 for Zn, 3.80 for Sn and −2.03 for O. A line's dipole needn't follow from the mean Born charges, since their principal values run from 2.77 to 4.60 for Sn and from −2.33 to −1.31 for O.", "The remaining notes are on the crystal's structure and ground state.", "Learned potentials relaxed some other structures of this formula and put them higher, and DFT didn't calculate them, so one may still be lower."]}, "run_times": {"this_property": ["r²SCAN DFPT Γ-point phonons, permittivity and Born charges with their ground state (26 atoms, 75 k-points, further k-points of its own for the field's response): 84 s on 16 vCPUs (AMD EPYC)."]}}